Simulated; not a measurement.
{"material": "amorphous Si₆₀Al₂₁Ca₁₉ oxide", "family": "silicate glasses and oxynitrides", "design": {"base": "Si", "second": "Al", "second_percent": 21, "third": "Ca", "third_percent": 19, "fourth": null, "fourth_percent": 0, "nitrogen": 0}, "nominal_atomic_percent": {"Al": 7.76, "Ca": 7.02, "O": 63.03, "Si": 22.18}, "method": "One cell of this glass, which learned potentials quenched from the melt and DFT then relaxed. One cell's values scatter about the glass's. Springs kept the hot anions from pairing. So fast a quench leaves more disorder than a real glass has, and the composition may really crystallise or unmix. VASP then calculated the cells in r²SCAN+rVV10 at one k-point, without spin. A cell counts as relaxed if no force is over 0.15 eV/Å. A learned potential proposes how the ions follow a strain or a field, and directions in which it slides are pinned. That can leave one cell's modulus a fifth too high. The moduli are Voigt's averages, an upper bound. Neighbours are counted within 1.32 times the cation's usual distance to its three nearest anions, and their means are over the cations. The mean bond length averages each kind of bond's median. The formation energy is from the elements' crystals and molecules, whose runs had their own cutoff and k-meshes, with no correction. The electrons' responses are plain r²SCAN's. The spectrum is of independent electrons on a finer mesh, with the empty bands raised by HSE06's shift. Tauc's line is fitted where α is 30,000 to 200,000 per cm, and no gap is given where it ends well below the cells' lowest transitions. The index is at 633 nm, from ε∞ in a finite field, with that spectrum's dispersion.", "check_against_measurements": {"summary": "Against measurements on dense films and bulk glasses of oxides and oxynitrides, this method's mean error, and its root-mean-square error in a change, were: density 1% low and 5% (45 cases); Young's modulus 18% low and 21% (29 cases); index 1% high and 3% (34 cases); dielectric constant κ 3% low and 37% (76 cases); Tauc gap 13% low and 23% (31 cases, and 1 with no value). Over amorphous materials of all sorts, they were 1% high and 2% for 50 bond lengths, and 1% high and 13% for 53 coordination numbers. No formation energy or thermal conductivity was compared.", "properties": {"density": {"bar": "met", "least_change_taken_as_resolved": "12%"}, "Young's modulus": {"bar": "missed, with an error in a change of 21% (23% among films), against a bar of 11% and 64% for predicting no change", "least_change_taken_as_resolved": "26%"}, "refractive index": {"bar": "missed, with an error in a change of 4.1% among films, against a bar of 3.5% and 19% for predicting no change", "least_change_taken_as_resolved": "7%"}, "dielectric constant κ": {"bar": "missed, with an error in a change of 37% (45% among films), against a bar of 15% and 90% for predicting no change", "least_change_taken_as_resolved": "57%"}, "Tauc gap": {"bar": "missed, with an error in a change of 23%, against a bar of 9% and 39% for predicting no change", "least_change_taken_as_resolved": "26%"}, "mean bond length": {"bar": "missed, with an error in a change of 2.7% among films, against a bar of 2% and 22% for predicting no change", "least_change_taken_as_resolved": "4%"}, "mean coordination number": {"bar": "missed, with an error in a change of 13% (15% among films), against a bar of 10% and 69% for predicting no change", "least_change_taken_as_resolved": "17%"}}}, "atoms_in_the_cell": {"Al": 8, "Ca": 7, "O": 65, "Si": 23}, "density_g_per_cm3": 2.707, "youngs_modulus_gpa": 90.69, "mean_coordination": 4.421, "mean_bond_length_angstrom": 1.851, "formation_energy_ev_per_atom": -3.1, "bulk_modulus_gpa": 72.303, "shear_modulus_gpa": 35.126, "failures": [], "structure_from_the_learned_potential": {"cubic_cell_side_angstrom": 11.028, "positions_angstrom": {"Al": [[4.303, 4.499, 7.594], [5.928, 0.654, 10.356], [6.133, 8.418, 2.244], [9.09, 9.309, 1.96], [10.473, 6.606, 9.359], [5.566, 0.241, 5.16], [9.73, 10.315, 8.124], [2.407, 1.007, 6.078]], "Ca": [[3.582, 10.527, 2.295], [0.889, 2.768, 3.649], [1.369, 9.236, 10.738], [1.623, 4.621, 11.025], [5.372, 6.446, 5.163], [9.954, 2.218, 6.211], [0.144, 9.967, 4.6]], "O": [[9.022, 9.236, 3.772], [9.694, 6.165, 5.194], [0.059, 0.07, 8.987], [5.352, 3.82, 8.826], [5.301, 4.168, 6.112], [4.539, 8.657, 3.148], [9.531, 6.537, 7.751], [5.66, 3.708, 0.998], [6.844, 7.669, 3.767], [2.462, 0.105, 0.47], [0.295, 2.586, 8.065], [4.131, 3.624, 3.081], [4.037, 6.884, 9.879], [0.758, 0.957, 5.417], [6.576, 10.191, 7.748], [0.888, 7.084, 6.299], [3.203, 2.918, 0.687], [1.901, 9.354, 6.867], [4.87, 1.059, 3.804], [9.747, 2.554, 3.977], [3.891, 10.744, 5.978], [0.402, 5.039, 9.134], [4.145, 8.794, 8.014], [6.793, 1.499, 8.914], [6.349, 1.329, 6.292], [6.296, 10.19, 2.168], [5.442, 7.408, 1.03], [0.535, 8.007, 8.816], [2.524, 1.477, 2.924], [9.609, 6.373, 1.782], [8.629, 9.411, 9.098], [10.451, 9.35, 6.803], [6.668, 1.315, 0.733], [4.335, 1.226, 10.1], [2.56, 4.192, 7.816], [0.555, 6.69, 0.042], [2.101, 9.253, 3.809], [6.68, 9.983, 4.986], [8.077, 8.083, 6.039], [8.136, 3.466, 2.019], [2.873, 8.112, 0.868], [0.073, 4.457, 6.615], [4.624, 6.251, 7.462], [7.621, 3.56, 10.271], [3.806, 8.122, 5.523], [7.507, 3.5, 4.739], [0.845, 7.014, 2.765], [7.309, 5.588, 0.84], [7.623, 3.44, 7.489], [2.317, 0.943, 7.8], [3.097, 2.416, 5.267], [7.475, 1.304, 3.279], [3.667, 5.446, 0.961], [6.392, 7.781, 8.819], [8.784, 10.926, 1.52], [1.575, 4.511, 2.226], [1.661, 2.064, 10.053], [1.09, 5.124, 4.556], [7.359, 5.653, 6.214], [10.672, 8.8, 1.362], [7.865, 8.18, 1.326], [6.273, 9.999, 10.269], [9.026, 6.826, 10.306], [3.119, 6.517, 3.699], [8.775, 0.598, 7.329]], "Si": [[1.737, 5.755, 3.199], [2.974, 1.489, 10.884], [8.399, 6.739, 0.73], [4.824, 7.405, 8.578], [10.967, 7.185, 1.445], [3.497, 9.276, 6.631], [7.296, 0.406, 1.902], [8.676, 6.632, 6.42], [0.145, 5.786, 5.679], [0.952, 4.11, 7.947], [4.175, 3.962, 1.477], [7.216, 3.993, 0.787], [4.008, 7.06, 0.495], [6.913, 4.063, 6.125], [0.646, 8.387, 7.263], [8.236, 2.715, 3.467], [7.145, 0.634, 7.48], [6.81, 3.196, 8.925], [7.025, 9.272, 9.055], [3.7, 2.172, 3.771], [1.08, 1.299, 8.73], [7.672, 8.787, 4.62], [3.254, 8.169, 3.932]]}}, "structure_relaxed_by_dft": {"cubic_cell_side_angstrom": 11.021, "positions_angstrom": {"Al": [[4.292, 4.488, 7.577], [5.918, 0.64, 10.349], [6.135, 8.416, 2.241], [9.088, 9.316, 1.961], [10.469, 6.598, 9.35], [5.556, 0.241, 5.158], [9.723, 10.307, 8.127], [2.413, 1.009, 6.08]], "Ca": [[3.581, 10.522, 2.286], [0.888, 2.767, 3.642], [1.369, 9.229, 10.726], [1.627, 4.616, 11.005], [5.353, 6.426, 5.141], [9.936, 2.227, 6.209], [0.145, 9.971, 4.604]], "O": [[9.017, 9.239, 3.772], [9.682, 6.161, 5.182], [0.063, 0.059, 8.986], [5.339, 3.811, 8.812], [5.296, 4.161, 6.099], [4.543, 8.656, 3.142], [9.528, 6.528, 7.746], [5.656, 3.713, 1.004], [6.84, 7.665, 3.767], [2.448, 0.103, 0.467], [0.288, 2.575, 8.055], [4.131, 3.629, 3.087], [4.03, 6.877, 9.874], [0.764, 0.963, 5.425], [6.57, 10.176, 7.745], [0.887, 7.077, 6.294], [3.205, 2.922, 0.68], [1.902, 9.347, 6.859], [4.872, 1.056, 3.794], [9.748, 2.551, 3.975], [3.892, 10.743, 5.975], [0.388, 5.031, 9.128], [4.146, 8.789, 8.016], [6.779, 1.492, 8.91], [6.336, 1.33, 6.292], [6.303, 10.183, 2.171], [5.446, 7.406, 1.027], [0.533, 7.996, 8.812], [2.529, 1.483, 2.918], [9.605, 6.37, 1.788], [8.626, 9.394, 9.097], [10.444, 9.35, 6.8], [6.657, 1.314, 0.728], [4.329, 1.217, 10.095], [2.549, 4.188, 7.806], [0.562, 6.684, 0.046], [2.101, 9.255, 3.812], [6.679, 9.985, 4.989], [8.077, 8.086, 6.044], [8.137, 3.47, 2.014], [2.875, 8.119, 0.875], [0.062, 4.446, 6.604], [4.611, 6.241, 7.448], [7.616, 3.558, 10.265], [3.814, 8.121, 5.519], [7.516, 3.5, 4.742], [0.849, 7.012, 2.772], [7.305, 5.593, 0.843], [7.621, 3.433, 7.488], [2.325, 0.936, 7.803], [3.11, 2.416, 5.273], [7.47, 1.312, 3.277], [3.664, 5.453, 0.969], [6.392, 7.757, 8.809], [8.787, 10.936, 1.517], [1.577, 4.51, 2.217], [1.656, 2.07, 10.047], [1.099, 5.121, 4.556], [7.351, 5.652, 6.217], [10.667, 8.798, 1.366], [7.865, 8.183, 1.33], [6.26, 9.976, 10.267], [9.03, 6.828, 10.303], [3.126, 6.514, 3.697], [8.768, 0.595, 7.331]], "Si": [[1.744, 5.752, 3.197], [2.967, 1.492, 10.879], [8.397, 6.741, 0.732], [4.821, 7.391, 8.569], [10.967, 7.181, 1.45], [3.5, 9.274, 6.63], [7.293, 0.415, 1.901], [8.669, 6.629, 6.417], [0.141, 5.78, 5.672], [0.94, 4.101, 7.94], [4.169, 3.966, 1.48], [7.21, 3.997, 0.786], [4.006, 7.061, 0.495], [6.91, 4.06, 6.123], [0.646, 8.382, 7.258], [8.238, 2.721, 3.463], [7.136, 0.629, 7.477], [6.8, 3.19, 8.92], [7.02, 9.252, 9.053], [3.706, 2.174, 3.774], [1.079, 1.294, 8.726], [7.667, 8.786, 4.624], [3.258, 8.171, 3.929]]}}, "run_times": ["melt and quench on the learned potential PET-MAD-S 1.6 (with VASP's single points, to correct its pressure), 6 runs (100 to 103 atoms): 8,034 to 9,471 s each on 4 vCPUs (AMD EPYC).", "r²SCAN+rVV10 relaxation in VASP, 6 runs (100 to 103 atoms): 300 to 933 s each on 16 vCPUs (AMD EPYC, Intel Xeon).", "r²SCAN response to a field in VASP, 4 runs (100 to 103 atoms): 1,012 to 2,782 s each on 16 vCPUs (AMD EPYC, Intel Xeon).", "r²SCAN+rVV10 force constants in VASP, 4 runs (100 to 103 atoms): 417 to 957 s each on 16 vCPUs (AMD EPYC, Intel Xeon).", "r²SCAN+rVV10 elastic constants in VASP, 6 runs (100 to 103 atoms): 834 to 1,342 s each on 16 vCPUs (AMD EPYC).", "HSE06 levels in VASP, 4 runs (100 to 103 atoms): 124 to 189 s each on 16 vCPUs (AMD EPYC, Intel Xeon).", "r²SCAN optical spectrum in VASP, 4 runs (100 to 103 atoms): 359 to 600 s each on 16 vCPUs (AMD EPYC, Intel Xeon).", "r²SCAN response to a field in VASP (again, by damped steps, as the Born charges had missed their sum rule), 2 runs (100 atoms): 1,764 to 2,499 s each on 16 vCPUs (AMD EPYC)."]}